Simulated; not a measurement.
{"material": "amorphous SiO₂/largely crystalline HfO₂ with an oxide layer of 75% Nb and 25% Mg", "family": "dipole layers between amorphous silica and largely crystalline hafnia", "design": {"dopant": "Mg", "codopant": "Nb", "share": 75}, "added_cations_1e14_per_cm2": {"Mg": 1.81, "Nb": 5.44}, "method": "Learned potentials made this structure. NEP89 quenched the two films, and PET-MAD relaxed them, and then, with every mass set to 25 u, melted the middle of the stack at 5000 K, held it at 3200 K for 4.5 ps, cooled it to 1400 K in 9 ps and then to 100 K, and relaxed it. r²SCAN at 500 eV (PAW, Γ point, dipole correction) then relaxed it for up to 12 steps, towards 0.12 eV/Å. Atoms tagged 0 stayed where the potentials put them, and those tagged 2 moved as one body. The undoped stacks' and crystalline oxides' values were calculated beforehand in the DFT code, with the same PAW files. A threshold shift is the vacuum step of a blank, which is the same stack with a layer of HfO₂, less this stack's.", "check_against_measurements": "This method missed its check: for six elements, differences between mean shifts were 0.32 V off, where 0.25 was allowed and predicting no change gives 0.44. That supports a large change's direction, and not its size. The other quantities are unchecked. No measured shift was compared for Nb.", "limits": "There is no silicon channel, gate metal or fixed charge, and the layer was put at the interface by hand. The potentials have no explicit long-range electrostatics. PET-MAD's energies favour large dipoles more than r²SCAN's do, so it probably exaggerates differences between layers. The slab's free faces can set its gap. The melt's height is fixed by an assumed volume for each oxide, which the added thickness mostly repeats.", "note": "This is one small glass. Its step scatters from glass to glass by 0.6 to 1.2 V, depending on the layer, so only the mean of many is a prediction. A state's shares are as the DFT code divides it among the atoms, and another division would give other shares.", "zero_of_the_shifts": "The blank only adds HfO₂ to HfO₂, which should shift nothing, yet its vacuum step lies 0.26 ± 0.05 V from that of the stack with no layer, for an unknown cause. So the zero of these shifts is unsure by about that much, and those from the blank were mostly more negative than the measured ones. This layer's mean shift is negative from the blank and positive from the stack with no layer, so the calculation doesn't show which way it moves a threshold.", "threshold_shift_of_all_cells_V": {"mean": -0.23, "standard_error": 0.07, "cells": 128, "mean_from_the_stack_with_no_layer": 0.035}, "r2SCAN": {"vacuum_step_hafnia_less_silica_eV": -1.066, "slab_gap_eV": 3.247, "highest_filled_state_shares": {"O": 0.95, "Si": 0.02, "Hf": 0.02, "Nb": 0.0, "Mg": 0.01}, "lowest_empty_state_shares": {"O": 0.31, "Si": 0.0, "Hf": 0.06, "Nb": 0.63, "Mg": 0.0}, "threshold_shift_V": -0.611, "largest_force_left_eV_per_angstrom": 0.099, "dopants": {"Mg": {"effective_coordination_number": 3.84, "oxygen_bond_angstrom": 1.99, "share_of_its_oxygens_on_Si": 0.5, "share_of_its_oxygens_on_Hf": 0.62}, "Nb": {"effective_coordination_number": 4.6, "oxygen_bond_angstrom": 1.917, "share_of_its_oxygens_on_Si": 0.35, "share_of_its_oxygens_on_Hf": 0.58}}, "Si_O_Si_bridges": 40, "oxygens_on_one_Si": 16, "O_O_bonds": 0}, "structure_from_the_learned_potentials": {"cell_angstrom": [10.5, 10.5, 29.0], "elements": "O O O O Si O O Si Si Si O O Si O O O O Si Si O O O O O Si Si O Si O O O O O Si Si Si O Si Si Si Si O O O O O O Si O O O O O O O O O O Si Si Si O O Si O O Si O O O Si O O O Hf O O Hf O O O Hf O O Hf O Hf Hf O O O O Hf Hf Hf O O O Hf Hf O O O O O O O Hf Hf Hf Hf O O Hf Hf O O O O Hf O O Hf Hf O Hf O Hf O O O Hf O O O O O O Hf O O O O O O O O O Nb Nb O O Nb O O Nb O O O Mg O O O Mg Nb Nb O O O", "tags": "0100101111100111011011101001101010000000011100100110101000010000011011102121121212222122211211122112222222111111122211111211211212121212222212111111111111111111111111111", "positions_angstrom": [[6.782, 2.084, 7.285], [7.839, 8.438, 10.515], [2.41, 1.189, 8.083], [6.141, 0.869, 5.046], [1.539, 8.428, 10.538], [6.708, 7.78, 6.314], [5.731, 7.312, 11.757], [9.22, 1.333, 11.643], [0.026, 5.63, 9.623], [5.047, 4.105, 15.387], [0.6, 3.95, 14.164], [4.824, 8.987, 5.167], [7.979, 6.825, 6.732], [5.722, 1.953, 12.128], [4.419, 5.609, 10.193], [0.742, 7.111, 10.081], [10.348, 5.186, 7.968], [3.081, 1.846, 9.431], [8.054, 7.157, 9.534], [9.706, 1.882, 7.688], [1.869, 1.801, 10.51], [9.721, 3.734, 16.49], [9.011, 6.018, 10.116], [5.014, 4.557, 7.483], [5.496, 0.83, 10.963], [10.426, 5.354, 6.352], [1.465, 5.712, 5.9], [1.444, 0.762, 11.651], [2.128, 9.129, 9.188], [2.702, 5.34, 8.178], [0.574, 4.498, 10.573], [10.083, 3.88, 5.796], [0.223, 1.688, 12.253], [9.359, 0.531, 8.522], [7.016, 2.098, 5.673], [4.957, 0.007, 5.774], [5.346, 5.989, 5.224], [6.513, 0.741, 8.143], [1.21, 9.049, 7.806], [5.143, 7.518, 5.834], [9.977, 2.309, 6.142], [6.593, 6.462, 9.439], [5.154, 7.729, 17.962], [0.452, 10.056, 14.649], [9.336, 6.486, 5.857], [7.905, 10.429, 8.161], [4.047, 0.791, 10.252], [2.366, 6.455, 7.051], [0.948, 1.643, 5.807], [5.909, 9.912, 11.622], [6.399, 1.204, 9.682], [7.331, 5.355, 6.922], [2.93, 8.421, 14.766], [8.602, 1.874, 5.333], [3.774, 3.288, 9.261], [1.222, 7.476, 7.596], [6.362, 3.542, 5.273], [3.753, 7.246, 6.697], [2.174, 0.802, 6.487], [5.853, 6.018, 10.81], [5.979, 4.816, 6.202], [10.334, 9.829, 8.081], [5.356, 10.391, 7.372], [4.13, 4.898, 8.799], [1.809, 9.721, 6.459], [2.478, 8.102, 11.847], [0.695, 3.677, 15.71], [3.577, 0.885, 5.666], [9.374, 0.901, 10.099], [6.638, 4.809, 11.539], [6.775, 8.558, 11.761], [8.545, 7.534, 8.052], [7.521, 5.624, 22.128], [9.238, 6.94, 20.355], [2.269, 6.743, 22.424], [0.409, 1.449, 18.44], [2.21, 7.312, 20.131], [9.271, 1.492, 22.426], [7.38, 1.586, 18.335], [7.519, 8.15, 21.936], [1.562, 4.848, 16.571], [4.019, 4.159, 23.524], [4.011, 2.903, 21.941], [5.77, 8.116, 23.887], [2.269, 1.494, 22.426], [7.682, 6.677, 18.278], [5.772, 6.742, 22.419], [4.019, 9.408, 23.522], [2.272, 5.309, 23.954], [9.163, 1.643, 20.318], [2.647, 7.52, 17.412], [0.516, 8.15, 21.938], [7.543, 8.045, 19.762], [3.771, 1.847, 16.429], [3.758, 3.47, 19.859], [5.773, 5.308, 23.948], [0.518, 2.9, 21.943], [5.703, 1.624, 20.276], [0.725, 0.372, 16.578], [5.771, 1.492, 22.424], [9.27, 2.864, 23.896], [2.267, 8.116, 23.894], [5.77, 0.056, 23.951], [2.271, 0.058, 23.952], [4.019, 0.377, 22.132], [7.519, 2.9, 21.94], [7.147, 0.726, 15.194], [5.925, 5.657, 18.199], [7.523, 3.118, 19.698], [0.493, 2.838, 19.844], [4.15, 7.972, 19.738], [1.841, 4.296, 19.377], [5.244, 0.176, 16.986], [0.52, 9.405, 23.523], [7.52, 9.404, 23.521], [9.271, 0.055, 23.952], [3.54, 3.525, 15.392], [7.834, 3.246, 14.358], [3.863, 5.502, 18.839], [3.976, 8.855, 16.613], [5.634, 8.698, 15.426], [7.521, 0.375, 22.134], [7.904, 2.575, 16.282], [9.147, 0.374, 18.706], [9.269, 8.113, 23.89], [0.268, 8.076, 19.69], [9.145, 9.374, 20.03], [7.522, 4.158, 23.521], [3.843, 9.814, 18.902], [9.269, 5.307, 23.95], [5.917, 9.396, 20.19], [0.521, 4.156, 23.527], [3.999, 2.309, 18.277], [5.769, 2.867, 23.892], [5.783, 4.174, 19.738], [0.521, 0.373, 22.133], [0.522, 5.622, 22.134], [2.269, 2.867, 23.898], [9.272, 6.741, 22.421], [4.011, 8.152, 21.938], [7.357, 9.607, 18.131], [4.019, 5.626, 22.133], [5.822, 6.851, 20.289], [7.424, 4.097, 17.736], [9.222, 0.914, 16.618], [8.437, 2.72, 11.815], [1.476, 2.242, 16.111], [7.649, 8.384, 13.104], [9.255, 9.17, 13.807], [5.577, 0.256, 18.976], [0.784, 9.795, 11.231], [5.744, 2.735, 16.042], [1.868, 9.001, 13.457], [0.227, 9.443, 18.043], [8.61, 8.79, 15.53], [7.0, 9.715, 16.122], [5.493, 4.297, 13.844], [2.443, 0.281, 12.853], [2.327, 2.004, 20.396], [9.131, 5.251, 18.001], [2.76, 0.028, 16.388], [0.109, 8.007, 13.285], [9.329, 4.053, 19.569], [0.315, 3.774, 12.309], [6.806, 3.378, 12.793], [2.045, 5.859, 18.033], [8.775, 0.138, 12.64], [5.321, 5.374, 16.32], [0.273, 6.482, 18.369]]}, "structure_after_r2SCAN": {"cell_angstrom": [10.5, 10.5, 29.0], "elements": "O O O O Si O O Si Si Si O O Si O O O O Si Si O O O O O Si Si O Si O O O O O Si Si Si O Si Si Si Si O O O O O O Si O O O O O O O O O O Si Si Si O O Si O O Si O O O Si O O O Hf O O Hf O O O Hf O O Hf O Hf Hf O O O O Hf Hf Hf O O O Hf Hf O O O O O O O Hf Hf Hf Hf O O Hf Hf O O O O Hf O O Hf Hf O Hf O Hf O O O Hf O O O O O O Hf O O O O O O O O O Nb Nb O O Nb O O Nb O O O Mg O O O Mg Nb Nb O O O", "tags": "0100101111100111011011101001101010000000011100100110101000010000011011102121121212222122211211122112222222111111122211111211211212121212222212111111111111111111111111111", "positions_angstrom": [[6.782, 2.084, 7.285], [7.756, 8.47, 10.499], [2.41, 1.189, 8.083], [6.141, 0.869, 5.046], [1.423, 8.463, 10.513], [6.708, 7.78, 6.314], [5.549, 7.435, 11.636], [9.069, 1.384, 11.608], [-0.062, 5.664, 9.602], [4.606, 4.28, 15.074], [0.102, 4.145, 14.037], [4.824, 8.987, 5.167], [7.979, 6.825, 6.732], [5.577, 2.07, 12.03], [4.355, 5.618, 10.192], [0.598, 7.174, 10.037], [10.348, 5.186, 7.968], [3.028, 1.871, 9.432], [7.987, 7.192, 9.516], [9.706, 1.882, 7.688], [1.792, 1.839, 10.486], [9.303, 3.945, 16.401], [8.908, 6.019, 10.087], [5.014, 4.557, 7.483], [5.412, 0.894, 10.928], [10.426, 5.354, 6.352], [1.465, 5.712, 5.9], [1.302, 0.817, 11.613], [2.111, 9.129, 9.195], [2.702, 5.34, 8.178], [0.502, 4.543, 10.545], [10.083, 3.88, 5.796], [0.074, 1.729, 12.21], [9.359, 0.531, 8.522], [7.016, 2.098, 5.673], [4.957, 0.007, 5.774], [5.346, 5.989, 5.224], [6.513, 0.741, 8.143], [1.21, 9.049, 7.806], [5.143, 7.518, 5.834], [9.977, 2.309, 6.142], [6.496, 6.565, 9.357], [4.71, 7.934, 17.727], [0.134, 10.193, 14.514], [9.336, 6.486, 5.857], [7.905, 10.429, 8.161], [3.971, 0.795, 10.229], [2.366, 6.455, 7.051], [0.948, 1.643, 5.807], [5.834, 10.005, 11.614], [6.35, 1.224, 9.663], [7.331, 5.355, 6.922], [2.558, 8.38, 14.727], [8.602, 1.874, 5.333], [3.761, 3.294, 9.267], [1.222, 7.476, 7.596], [6.362, 3.542, 5.273], [3.753, 7.246, 6.697], [2.174, 0.802, 6.487], [5.766, 6.134, 10.739], [5.979, 4.816, 6.202], [10.334, 9.829, 8.081], [5.356, 10.391, 7.372], [4.13, 4.898, 8.799], [1.809, 9.721, 6.459], [2.3, 8.124, 11.849], [0.247, 3.899, 15.578], [3.577, 0.885, 5.666], [9.31, 0.947, 10.078], [6.652, 4.998, 11.462], [6.644, 8.625, 11.703], [8.545, 7.534, 8.052], [6.944, 5.859, 21.862], [8.668, 7.158, 20.086], [1.692, 6.978, 22.159], [-0.105, 1.667, 18.235], [1.641, 7.47, 19.926], [8.694, 1.727, 22.16], [6.874, 1.815, 18.094], [6.942, 8.385, 21.67], [1.158, 5.101, 16.335], [3.442, 4.395, 23.259], [3.434, 3.138, 21.676], [5.192, 8.351, 23.622], [1.692, 1.73, 22.16], [7.143, 6.887, 18.025], [5.194, 6.977, 22.154], [3.441, 9.644, 23.257], [1.695, 5.544, 23.689], [8.611, 1.877, 20.062], [2.219, 7.814, 17.403], [-0.061, 8.385, 21.673], [6.966, 8.266, 19.493], [3.313, 2.048, 16.139], [3.232, 3.685, 19.592], [5.195, 5.543, 23.683], [-0.06, 3.136, 21.678], [5.138, 1.865, 20.005], [0.297, 0.593, 16.426], [5.193, 1.727, 22.159], [8.693, 3.1, 23.631], [1.69, 8.352, 23.628], [5.192, 0.291, 23.686], [1.693, 0.293, 23.687], [3.442, 0.612, 21.867], [6.942, 3.135, 21.675], [6.715, 0.951, 14.923], [5.398, 5.857, 17.92], [6.991, 3.354, 19.468], [-0.052, 3.09, 19.597], [3.57, 8.168, 19.449], [1.303, 4.538, 19.126], [4.785, 0.416, 16.719], [-0.058, 9.64, 23.258], [6.943, 9.64, 23.256], [8.693, 0.29, 23.687], [3.116, 3.664, 14.993], [7.553, 3.522, 14.251], [3.35, 5.71, 18.594], [3.551, 9.068, 16.428], [5.221, 8.926, 15.193], [6.943, 0.61, 21.869], [7.462, 2.793, 16.128], [8.638, 0.584, 18.482], [8.692, 8.348, 23.625], [-0.288, 8.281, 19.459], [8.59, 9.584, 19.781], [6.944, 4.393, 23.255], [3.348, 10.018, 18.581], [8.691, 5.542, 23.685], [5.362, 9.638, 19.947], [-0.057, 4.392, 23.262], [3.488, 2.544, 17.988], [5.191, 3.103, 23.627], [5.254, 4.398, 19.482], [-0.057, 0.609, 21.868], [-0.056, 5.857, 21.869], [1.691, 3.102, 23.632], [8.694, 6.976, 22.156], [3.434, 8.387, 21.673], [6.825, 9.849, 17.904], [3.442, 5.861, 21.868], [5.254, 7.084, 20.03], [6.925, 4.323, 17.506], [8.763, 1.118, 16.398], [8.315, 2.787, 11.788], [1.046, 2.472, 15.965], [7.441, 8.393, 13.074], [9.002, 9.244, 13.777], [5.071, 0.483, 18.716], [0.661, 9.84, 11.166], [5.312, 2.95, 15.79], [1.581, 9.038, 13.394], [-0.24, 9.676, 17.862], [8.246, 9.025, 15.471], [6.56, 9.96, 15.876], [5.174, 4.437, 13.562], [2.25, 0.313, 12.84], [1.776, 2.246, 20.127], [8.61, 5.503, 17.8], [2.307, 0.227, 16.13], [-0.138, 8.062, 13.248], [8.781, 4.303, 19.37], [-0.038, 3.823, 12.208], [6.611, 3.542, 12.67], [1.531, 6.103, 17.838], [8.564, 0.181, 12.557], [4.801, 5.553, 16.032], [-0.257, 6.717, 18.099]]}, "run_times": ["melt and quench of 2 cells with the learned potential PET-MAD, 64 runs (169 atoms): 3,470 to 7,090 s each on 4 vCPUs (AMD EPYC, Intel Xeon).", "r²SCAN relaxation, 128 runs (169 atoms): 114 to 1,054 s each on 16 vCPUs (AMD EPYC, Intel Xeon).", "HSE06 single point, 4 runs (169 atoms): 475 to 845 s each on 16 vCPUs (AMD EPYC, Intel Xeon)."]}